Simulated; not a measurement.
{"formula": "SrAl2Sn2", "space_group": "P-3m1", "property": "optical response and colour of a metal", "method": {"name": "r²SCAN", "program": "dft", "known_error": "In our tests on 21 metals, its reflectance near 633 nm missed the measured one by 4 percentage points in the median, but by 19 to 28 in copper, TiN and AuAl₂, and in an earlier test by 38 in VN."}, "notes": ["The spectrum is that of independent particles, without local fields or spin–orbit coupling. The free electrons' damping isn't calculated, but taken as 0.1 eV. The transitions between bands are smeared by 0.1 eV, and their lifetimes, which would smooth peaks and dips, are left out.", "A reflectance is a flat surface's at normal incidence, and the colour is that of its mirror reflection in daylight. They and ε are means over polarisations. The film is free-standing and has that mean ε, and the sunlight is AM1.5G. The sphere is far smaller than the wavelength, and a value for a range is a mean over photon energy.", "The lowest plasmon is taken as the first energy at which ε₁ rises through zero with an ε₂ under 2, or under 5 if that zero is sharp. The strongest peak of energy loss can lie far higher. Over 8 eV ε₁ often grazes zero, so the plasmon can be many eV wide, and another zero could have counted. Its energy hasn't been tested against measurement."], "structure": {"cell": {"a": 4.532, "c": 7.893}, "sites": [["Sr", "1a", 0, 0, 0], ["Al", "2d", "1/3", "2/3", 0.3749], ["Sn", "2d", "1/3", "2/3", 0.7321]], "relaxed_in": "r²SCAN", "starting_structure": "a calculated one from the Alexandria database"}, "values": {"unscreened_plasma_energy_of_free_electrons_eV": 1.85, "least_unscreened_plasma_energy_over_polarisations_eV": 1.24, "polarisation_of_plasmon_and_onset": "across c", "lowest_plasmon_eV": 12.66, "interband_onset_eV": null, "reflectance_percent": {"450 nm": 58, "550 nm": 49, "633 nm": 48, "650 nm": 48}, "permittivity_at_633_nm": {"ε1": 20, "ε2": 16}, "interband_ε2": {"0.5 eV": 6.4, "0.75 eV": 2.2, "1 eV": 1.5, "1.25 eV": 4.0, "1.5 eV": 6.0, "2 eV": 16, "3 eV": 23, "5 eV": 6.1}, "colour_CIELAB": {"L*": 76, "a*": 1, "b*": -7, "C*": 7}, "sunlight_absorbed_by_an_opaque_piece_percent": 54, "daylight_through_a_10_nm_film_percent": 19, "width_of_hyperbolic_range_eV": 0.0, "absorption_of_a_small_sphere_in_water_um2_per_um3": {"400 to 700 nm": 7.2, "700 to 1350 nm": 1.3}, "mean_interband_ε2_from_800_to_2500_nm": 3.4}, "ground_state": {"method": "r²SCAN", "program": "dft", "energy_above_hull_meV_per_atom": 45, "magnetic_order": "none"}, "notes_on_the_results": {"notes": ["The free electrons' plasma energy is 1.85 eV (2.1 across c and 1.2 along c). The plasmon is given for light polarised across c, where the crystal conducts best. That polarisation's ε₁ first rises through zero at 0.61 eV, but with an ε₂ of 6.0 that is too damped to count as a plasmon. The lowest zero that is sharp, or has little loss, is the plasmon at 12.66 eV.", "Up to 8 eV, the mean ε₂ of the transitions between bands has a local peak of 32 at 2.7 eV. For light polarised across c, the ε₂ of the transitions between bands is already over 1 at 0.3 eV, the lowest energy that is looked at, so no onset is given. A clear window, in which it stays under 1 just above the plasmon, is looked for only where the plasmon lies under 5 eV.", "At 633 nm, depending on the polarisation, it reflects 47% across c and 51% along c, a contrast of 4 points.", "Between 0.5 and 5 eV, a small sphere of it in water absorbs with its most prominent peak at 0.59 eV, where its cross-section for each volume is 6.0 μm² per μm³ and ε is −1.5 + 6.8i for the polarisation that absorbs most. By 5 eV that cross-section has risen further, to 56. The sphere's plasmon needs ε₁ near −3.5 and a small ε₂.", "From 2.79 eV to 3.51 eV, ε₁ is negative for one polarisation and positive for another, and that is the widest of several such stretches. But to count as hyperbolic it has to be larger in size than ε₂ in both, and no such range is 0.05 eV wide. Within that stretch it comes nearest at 3.35 eV, where ε is −4.1 + 21i across c and 4.5 + 22i along c."]}, "run_times": {"this_property": ["r²SCAN single point with independent-particle optics (5 atoms, 450 k-points, 67 bands, k·p interpolation between the k-points): 53 s on 4 vCPUs (Intel Xeon)."]}}